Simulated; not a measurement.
{"formula": "Ba8ZrTi7O24", "space_group": "I4mm", "property": "Seebeck coefficient against doping and temperature", "of": {"carriers": "holes"}, "method": {"name": "Boltzmann equation at a constant relaxation time, on HSE06's bands with spin–orbit coupling, as our own script fitted them to its levels and r²SCAN's", "program": "The DFT code and BoltzTraP2 26.3.1", "known_error": "In our only tests with gaps over 1 eV in r²SCAN, on three oxides and TiCoSb, whose gaps reach 2.2 eV, it fell short of all 14 measured coefficients, typically by a third. Our checks add no k-points between the lines that a note describes, so a value can occasionally be off by several times what they show, above all where many bands cross near an edge, as in a supercell."}, "notes": ["But for a few atoms, the crystal's cell is nearly 8 copies of a smaller one. The smaller cell's bands and phonon branches are folded into this one's zone, so a gap may be direct, or a state or mode lie at Γ, only by that folding.", "Each mass is that of one parabolic band with as many holes and the same conductivity or Seebeck coefficient.", "While one sign of carrier conducts, the coefficient depends on how the relaxation time changes with energy, and not on its length. The second set of values has scattering in proportion to the density of states, which in doped crystals missed measurements by more, nearly always falling short, and sometimes had the wrong sign.", "The highest power factor is sought among the dopings of 10¹⁷ to 10²¹ per cm³ that give the coefficient the carriers' own sign, and leave the Fermi level within 0.5 eV of the gap.", "Doping only moves the Fermi level in the static crystal's bands, which is crude at 10²¹ per cm³. Phonon drag and polarons are left out, and whether the crystal can be so doped or so heated isn't calculated.", "The remaining notes are on the crystal's structure and ground state.", "The gap in r²SCAN is typically 20 to 30% too narrow, by our tests."], "caution": "Some of these results are doubtful; see the notes after them.", "values": {"net_doping_per_cm3": [1e+18, 1e+19, 1e+20, 1e+21], "seebeck_coefficient_microvolt_per_K": {"300 K": [636, 438, 245, 77], "600 K": [712, 514, 317, 127], "900 K": [754, 556, 358, 166]}, "seebeck_coefficient_with_scattering_by_density_of_states_microvolt_per_K": {"300 K": [593, 395, 207, 69], "600 K": [681, 483, 287, 99], "900 K": [717, 519, 321, 124]}, "seebeck_coefficient_by_axis_microvolt_per_K": {"a": {"300 K": [636, 438, 245, 77], "600 K": [711, 513, 315, 124], "900 K": [750, 551, 353, 159]}, "c": {"300 K": [null, null, null, null], "600 K": [null, null, null, null], "900 K": [1014, 815, 614, 388]}}, "conductivity_over_relaxation_time_1e18_per_ohm_m_s": {"300 K": [0.017, 0.17, 1.7, 16], "600 K": [0.016, 0.16, 1.6, 14], "900 K": [0.014, 0.14, 1.4, 12]}, "conductivity_over_relaxation_time_by_axis_1e18_per_ohm_m_s": {"a": {"300 K": [0.026, 0.26, 2.6, 24], "600 K": [0.024, 0.24, 2.3, 21], "900 K": [0.02, 0.2, 2.0, 18]}, "c": {"300 K": [null, null, null, null], "600 K": [null, null, null, null], "900 K": [0.00073, 0.0073, 0.076, 1.1]}}, "fermi_level_below_the_valence_band_top_eV": {"300 K": [-0.13, -0.07, 0.0, 0.11], "600 K": [-0.31, -0.19, -0.07, 0.09], "900 K": [-0.51, -0.34, -0.15, 0.06]}, "conductivity_mass_in_electron_masses": {"300 K": [1.6, 1.6, 1.6, 1.8], "600 K": [1.8, 1.8, 1.8, 1.9], "900 K": [2.0, 2.0, 2.1, 2.3]}, "seebeck_mass_in_electron_masses": {"300 K": [3.0, 3.0, 3.0, 2.7], "600 K": [2.7, 2.7, 2.7, 2.4], "900 K": [2.5, 2.5, 2.5, 2.4]}, "highest_power_factor_over_relaxation_time_1e10_W_per_m_K2_s": {"300 K": 13, "600 K": 25, "900 K": 34}, "doping_at_that_power_factor_per_cm3": {"300 K": 3e+20, "600 K": 6e+20, "900 K": 9e+20}, "seebeck_coefficient_at_that_power_factor_microvolt_per_K": {"300 K": 151, "600 K": 170, "900 K": 178}, "gap_of_these_bands_eV": 3.34}, "structure": {"cell": {"a": 8.01, "c": 16.438}, "sites": [["Ba", "8c", 0.2455, 0.2455, 0], ["Ba", "8c", 0.2481, 0.2481, 0.2528], ["Zr", "2a", 0, 0, 0.6266], ["Ti", "2a", 0, 0, 0.1312], ["Ti", "2a", 0, 0, 0.3795], ["Ti", "2a", 0, 0, 0.8773], ["Ti", "4b", 0, 0.5, 0.1321], ["Ti", "4b", 0, 0.5, 0.381], ["O", "2a", 0, 0, 0.2433], ["O", "2a", 0, 0, 0.4918], ["O", "2a", 0, 0, 0.7503], ["O", "2a", 0, 0, 0.9914], ["O", "4b", 0, 0.5, 0.2431], ["O", "4b", 0, 0.5, 0.4911], ["O", "8d", 0.2487, 0, 0.1222], ["O", "8d", 0.2489, 0, 0.3712], ["O", "8d", 0.2512, 0, 0.8719], ["O", "8d", 0.2592, 0, 0.6199]], "relaxed_in": "r²SCAN", "starting_structure": "an ordered model of a disordered alloy, made by putting other elements into a structure from the Materials Project or the Crystallography Open Database and relaxing it with the learned potential PET-OMat"}, "ground_state": {"method": "r²SCAN", "program": "dft", "energy_above_hull_meV_per_atom": 5, "magnetic_order": "none"}, "notes_on_the_results": {"notes": ["The bands are r²SCAN's, corrected by a fit to HSE06's own levels at 33 k-points. Near the edges the fit misses a point that is left out of it by about 2 meV, on average.", "The bands have a gap of 3.34 eV, against a gap of 2.25 eV in r²SCAN with spin–orbit coupling.", "Within 0.3 eV of their top, the valence bands have maxima at Γ (one valley), at the zone-boundary point k = (0, 0, 1) (one valley, 0.03 eV lower), at Γ (one valley, shared by 2 bands, 0.26 eV lower) and at the zone-boundary point k = (0, 0, 1) (one valley, 0.30 eV lower). Here k is in the reciprocal axes of the conventional cell. Valleys with a barrier of under 15 meV between them count as one. Where two bands cross, the interpolation can make the crossing look like a valley.", "The sums count the calculated bands' states within 1.2 eV of the band edges, with BoltzTraP2's limit on the Fermi function's argument (fd._FD_XMAX) set to 60. For the second set, our script finds the mean squared velocity at each energy in bins of 0.005 meV, on up to eight randomly shifted k-meshes.", "BoltzTraP2 interpolated the bands from 136 k-points that symmetry leaves distinct, and misses further points near the edges by about 1 meV. The crystal's lattice planes lie up to 8.2 Å apart, so each k-point near a band edge was put on a line of 12 across the zone, at right angles to those planes. As a check, the sums were repeated with lines of half as many, and with a Fourier series that is smoother from one line to the next, each time with other random shifts. That changes the given tables of Seebeck coefficients and conductivities by 5% or less, with a coefficient's size taken as at least 86 μV/K and at most 500. Any that it changes by over 5%, or doesn't give, is null, as is an axis's coefficient wherever its conductivity is. So is any mass or power factor that rests on one, or itself changes by over 10%, or whose best doping isn't settled. The values along an axis are null wherever it conducts under 2% as well as the best, since the fit's errors of a few meV can exceed the bands' own dispersion along it.", "The values without an axis are for grains of all orientations side by side. It can conduct under 5% as well along c as it does at best, so the coefficient there is of little use."]}, "run_times": {"this_property": ["r²SCAN+SOC single point with band energies, 8 runs (40 atoms, 16 k-points): from 33 s (bands at 3 k-points) to 4.0 min (bands at 25 k-points) on 16 vCPUs, summing to 14 min.", "Gaussian-process model of a hybrid's correction to the bands, 3 runs: 1 s each on 4 vCPUs (AMD EPYC), summing to 3 s.", "HSE06+SOC single point with band energies, 5 runs (40 atoms, 9 k-points, bands at 6 k-points, light settings): 5.4 to 7.2 min each on 32 vCPUs (AMD EPYC), summing to 31 min.", "BoltzTraP2, band interpolation and Boltzmann transport, 3 runs (40 atoms): from 72 s (58 bands, 100 irreducible k-points) to 75 s (60 bands, 136 irreducible k-points) on 4 vCPUs (AMD EPYC), summing to 3.7 min.", "BoltzTraP2, band interpolation and search for valleys (40 atoms, 60 bands, 92 irreducible k-points): 3 s on 4 vCPUs (AMD EPYC).", "Together these used 20 vCPU-hours."]}}